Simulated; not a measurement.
{"formula": "BaYb2I6", "space_group": "P-31m", "property": "electric field gradients and quadrupole couplings", "method": {"name": "r²SCAN+rVV10", "program": "dft", "known_error": "In our tests on 74 crystals, 83 quadrupole couplings of various elements lay typically 10% from the measured ones, and within 25% four times in five, though small ones can be far off."}, "notes": ["The gradients are for atoms at rest. Vzz is the tensor's principal value of largest size. A coupling is the size of eQVzz/h, for the isotope's tabulated quadrupole moment Q (Stone, IAEA, INDC(NDS)-0833, 2021).", "Spin–orbit coupling is left out, which can move the gradients at and beside Yb and I. In our tests it moved some heavy elements' by next to nothing, and Bi's in Bi₂Se₃ by over half.", "The remaining notes are on the crystal's structure and ground state.", "r²SCAN binds trivalent Yb too weakly, by about 0.6 eV for each Yb atom beyond its usual error, and divalent YbCl₂ by 0.4, in our tests against measurement.", "r²SCAN puts ytterbium's filled 4f states too high, so the real gap may be much wider than r²SCAN's.", "With spin–orbit coupling a gap in r²SCAN+rVV10 is usually too narrow, so it needn't be nearer the real one than the gap without."], "values": {"sites": {"Ba": {"Vzz_1e21_V_per_m2": 0.25, "asymmetry": 0.0, "isotope": "137Ba", "quadrupole_coupling_size_MHz": 1.44, "highest_NQR_line_MHz": 0.718}, "Yb": {"Vzz_1e21_V_per_m2": -0.67, "asymmetry": 0.0}, "I": {"Vzz_1e21_V_per_m2": -12.6, "asymmetry": 0.47, "Vzz_axis": "at 82° to its shortest bond (to Yb)", "isotope": "127I", "quadrupole_coupling_size_MHz": 210, "highest_NQR_line_MHz": 60.6}}}, "structure": {"cell": {"a": 7.911, "c": 7.372}, "sites": [["Ba", "1a", 0, 0, 0], ["Yb", "2d", "1/3", "2/3", 0.5], ["I", "6k", 0.361, 0, 0.2573]], "relaxed_in": "r²SCAN+rVV10", "starting_structure": "a calculated one from the Alexandria database"}, "ground_state": {"method": "r²SCAN+rVV10", "program": "dft", "energy_above_hull_meV_per_atom": 58, "magnetic_order": "none"}, "notes_on_the_results": {"notes": ["By Löwdin's projections, I's p orbital along the axis of Vzz holds 1.83 electrons, and the two across it 1.75 each on average. These counts move charge from anions to cations, so they compare only between sites with like neighbours, and to about 0.03 electron. In our tests an imbalance of under 0.2 electron followed the gradient poorly."]}, "run_times": {"this_property": ["r²SCAN+rVV10 single point with electric field gradients (9 atoms, 5×5×5 k-mesh): 48 s on 4 vCPUs (Intel Xeon).", "r²SCAN+rVV10 single point (9 atoms, 5×5×5 k-mesh): 54 s on 4 vCPUs (Intel Xeon).", "Together these used 6.8 vCPU-minutes."]}}